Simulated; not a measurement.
{"defect": "a dangling bond on Ge, backed by two Si and one Ge", "passivant": "Cl", "place": "1.4 Å into the Si₀.₅Ge₀.₅ from interface 1, relaxed Si₀.₅Ge₀.₅(001) under SiO₂", "stack": "SiO₂ on relaxed Si₀.₅Ge₀.₅(001)", "series": ["one dangling bond's passivants (at H107, a dangling bond on Ge, backed by two Si and one Ge) in a stack of SiO₂ on relaxed Si₀.₅Ge₀.₅(001), by the passivant", "Cl on the dangling bonds in a stack of SiO₂ on relaxed Si₀.₅Ge₀.₅(001)", "Cl, at the dangling bond that H107 leaves in a stack of SiO₂ on relaxed Si₀.₇₅Ge₀.₂₅(001), and in stacks of the same bonding, by the channel's share of Ge"], "model": "The clean cell has 212 atoms and is 11.1 × 11.1 Å in the plane. It repeats 18 Å of Si₀.₅Ge₀.₅ and 12 Å of amorphous SiO₂, with no vacuum. In the plane the Si₀.₅Ge₀.₅ has r²SCAN's lattice constant (a = 5.550 Å). The alloy is ordered, but its atoms that bond to the film's anions are all Si, and those that bear H are Ge. Its band edges are those of a 16-atom cell, which in r²SCAN lay within 0.06 eV (about 10% of the gap) of the mean of six random 64-atom ones. The film is one small, fully bonded network of about 2.2 g/cm³, which stands in for the glass. The channel's atoms with one, two and three bonds to O number 5, 2 and 1 at interface 1, and 4, 3 and 2 at interface 2. The cell is one of 48 networks that were annealed by switching bonds under a model of springs, with four H atoms on chosen sorts of site. The learned potential PET-MAD relaxed the lowest, and r²SCAN chose among eight for a low energy, a clean gap, a small field in the channel and a usual density. The cell was aged until 47 anneals and pushes with PET-MAD proposed nothing that r²SCAN put 0.01 eV lower. r²SCAN then relaxed its atoms and its period. A real interface has many local structures, and this is only one.", "method": "Plane-wave PAW DFT in our DFT code, with waves that fade out about a cutoff of 510 eV and end at 561, the one k-point (¼, ¼, ¼) and 0.01 eV of Gaussian smearing. The meta-GGA r²SCAN and the screened hybrid HSE06 each relaxed all the atoms, at a fixed lattice. The learned potential PET-MAD, which knows no charge, relaxed 12 starts of the bare defect and 40 with the passivant, and proposed their forms. Rough neutral single points, and then the relaxed states' orbitals, suggested which charges could be stable with the Fermi level between about -1.6 and 2.5 eV on HSE06's scale below. No charge past ±4 was tried, nor past ±2 in a cell that differs from the clean one only by an O atom or an added H. r²SCAN relaxed the likeliest forms, and any that were built by rule, with the charge +1, 0 or −1 when bare and 0 with the passivant. In each charge that the passivated one held, it also relaxed any new form among the lowest two that another learned potential found from those forms and 32 or more distortions. For the passivated defect that search had two rounds, whose starts and forms are counted together, repeats included. The second had more and other distortions, and handed up to twice as many forms to r²SCAN. HSE06 relaxed the lowest of them, and further starts. Each charge's lowest state was then solved again with a free spin and a search for lower electronic states. A charge counts only if it stays at the defect, and its periodic images are removed by this study's own solution of Komsa and Pasquarello's model for layered dielectrics. The single points are only of the charges that HSE06 holds. So small a cell can't show a shallow level. A layer's band edges are calculated apart, in the same functional on a k-mesh, and lined up by the potential at its inner atoms. They are the bulk material's, and lack a thin layer's confinement, though a monolayer's are those of the lone sheet. A crystal's have r²SCAN's shift from spin–orbit coupling, which nothing else has, and a glass's lie in the tails of its bands. No energy has vibrations or temperature.", "known_errors": "Against 10 measured activation energies of H₂'s reaction with dangling bonds and of the H's loss, with zero-point terms, HSE06 was 0.35 eV off on average (16% of their size). That missed our marks, but beat predicting no change between like cases. The others' mean misses were: HISS 0.36 eV (17%), r²SCAN 0.39 eV (18%). At the Si and Ge of a channel, its barriers counted from H₂ in the gas were on average 0.33 eV too low (21%), and its energies to free an H atom 0.48 eV too high (18%). Some of the measured barriers count from H₂ dissolved in the oxide, which could move that first error by 0.1 eV (6%) either way. Those are all in Si, SiGe, SiC or SiO₂, and no other material's, passivant's or step's energy was checked. r²SCAN's anharmonic X–H stretches were on average 2.6% from 12 measured ones, some of them on free surfaces. That failed our check, as it did no better between like cases than predicting no change. Against 10 measured levels of dangling bonds at Si and SiC under SiO₂, HSE06 was 0.58 eV off on average (28% of the gap). That failed our check, as it did no better between like cases than predicting no change. On Si its +1/0 levels were on average 0.31 eV too low (28%), and its 0/−1 levels 0.13 eV too high (12%). On SiC those of a C adatom over a second-layer C, which may not be the measured centre, were 2.01 eV too high (62%). Against 46 measured levels of main-group defects in bulk crystals, placed in the middle of such stacks' channels, HSE06 gave a value for 43, and was 0.13 eV off on average (7% of the gap). That missed our marks, but beat predicting no change between like cases. Against 24 measured levels of transition metals placed likewise, HSE06 was 0.18 eV off on average (13% of the gap). That passed our check. Against 9 measured levels in insulators, which are less surely assigned, HSE06 gave a value for 7, and was 0.54 eV off on average (8% of the insulator's calculated gap), mostly too low. That missed our marks, but beat predicting no change between like cases. Against 36 measured valence offsets at insulators, HSE06 was 0.73 eV off on average (36% of their size), mostly too low. That missed our marks, but beat predicting no change between like cases. HSE06's isotropic hyperfine couplings were a median of 22% from 9 measured ones. That missed our marks, but beat predicting no change between like cases. This stack's HSE06 barrier for electrons from Si₀.₅Ge₀.₅ into amorphous SiO₂, as a mean over its interfaces, is 0.82 eV (27%) under one laboratory's measurement. A 4×4 k-mesh moved r²SCAN's formation energies of seven defects by up to 0.03 eV (about 1%) in a stack on Si that is 12 Å wide, and a Si vacancy's by 0.18 eV (about 5%) in one of 11 Å. The search for forms had one round unless the method says two, and it can miss a lower one, above all in a glass. After one round, a harder search put some charge over 0.1 eV lower in r²SCAN in 18 of 70 random defects, by 0.55 eV on average (19% of those formation energies) and up to 1.3. After two, a third round did so in 8 of 50 others, by 0.47 eV on average (23% of those formation energies) and up to 1.0. A state with fewer than two unpaired electrons had our DFT code's light search for lower electronic states, and its standard one lowered none of 180 such states. In 139 defects, VASP's r²SCAN levels on the same structures differed by 0.02 eV on average (0.8% of the first layer's HSE06 gap). In 73 cases drawn at random, a wider search from another seed found a passivated form over 0.1 eV lower in r²SCAN for 21, by up to 3.44 eV (74% of its binding energy). In 69 cases, VASP's r²SCAN binding energy on the same structures differed by 0.03 eV on average (0.5%).", "notes": ["The stack was built round an H atom at this site, so a larger passivant may have less room than one that was there as the insulator grew.", "In each charge the search preferred forms in which the passivant stays as a cap on that atom. One with other bonds can be lower.", "With the passivant: No other charge was run, as no form had an orbital at the defect that could take one in that range. This cell can't show a shallow level."], "conventions": "Edges, levels and orbitals count from each functional's own valence edge of Si₀.₅Ge₀.₅, where that layer comes nearest to the bare defect. A built-in field makes that edge vary with depth, which moves any energy that changes the charge. A binding energy is what it takes to remove the passivant, and a reaction energy is negative where passivation gives energy off. An energy at an edge or at mid-gap has the Fermi level there in Si₀.₅Ge₀.₅, and each defect in its lowest held charge. Atoms keep their numbers in the clean stack, added ones follow those, and z runs across the layers. Each near atom is at its periodic image nearest the defect, so a bond may cross the cell's edge. An IAO charge is an atom's charge in our DFT code's intrinsic atomic orbitals.", "band_edges_eV": {"HSE06": {"Si₀.₅Ge₀.₅": {"valence": 0.0, "conduction": 0.93}, "amorphous SiO₂": {"valence": -4.28, "conduction": 3.19}}, "HISS": {"Si₀.₅Ge₀.₅": {"valence": 0.0, "conduction": 1.18}, "amorphous SiO₂": {"valence": -4.83, "conduction": 3.71}}, "TASK": {"Si₀.₅Ge₀.₅": {"valence": 0.0, "conduction": 0.9}, "amorphous SiO₂": {"valence": -4.03, "conduction": 4.47}}, "r²SCAN": {"Si₀.₅Ge₀.₅": {"valence": 0.0, "conduction": 0.6}, "amorphous SiO₂": {"valence": -3.65, "conduction": 2.71}}, "G₀W₀ from HSE06, in the bulk crystal, on HSE06's scale, with no like correction to the defect's levels": {"known_error": "G₀W₀'s edges aren't shown to be better than the hybrids'. It has no vertex terms or vibrations, its gap of Si is 1.41 eV, or 26% over the 1.12 measured at room temperature, and a start from r²SCAN made seven crystals' gaps 6 to 15% narrower.", "Si₀.₅Ge₀.₅": {"valence": -0.55, "conduction": 0.62}}}, "binding_energy_eV": {"against a free Cl atom": {"with both in charge 0": {"HSE06": 2.79, "HISS": 2.86, "r²SCAN": 2.96}, "at the valence edge": {"HSE06": 2.76, "HISS": 2.72, "r²SCAN": 2.96}, "at mid-gap": {"HSE06": 2.79, "HISS": 2.86, "r²SCAN": 2.96}, "at the conduction edge": {"HSE06": 2.47, "HISS": 2.57, "r²SCAN": 2.74}}}, "reaction_energy_at_mid-gap_eV": {"exchanging atoms with Cl₂ molecules": {"HSE06": -1.49, "HISS": -1.65, "r²SCAN": -1.67}, "from HCl, giving off 1/2 H₂": {"HSE06": -0.51, "HISS": -0.63, "r²SCAN": -0.7}}, "effect on the gap of Si₀.₅Ge₀.₅": {"bare, it has a deep level in the gap; with the passivant, it is neutral across the gap": ["HSE06", "HISS", "r²SCAN"]}, "lowest_held_charges_as_the_Fermi_level_rises_through_that_gap": {"bare": {"HSE06": ["+1", "0", "−1"], "HISS": ["+1", "0", "−1"], "TASK": ["0", "−1"], "r²SCAN": ["0", "−1"]}, "passivated": {"HSE06": ["0"], "HISS": ["0"], "r²SCAN": ["0"]}}, "charge_transition_levels_eV": {"bare": {"+1/0": {"HSE06": 0.03, "HISS": 0.14, "TASK": -0.24, "r²SCAN": -0.22}, "0/−1": {"HSE06": 0.61, "HISS": 0.89, "TASK": 0.51, "r²SCAN": 0.37}}, "passivated": "No deep level was found."}, "agreement_of_the_functionals": {"spread_of_the_binding_energy_at_mid-gap": "0.17 eV, or 6% of HSE06's binding energy", "all_give_the_reaction_with_the_elements_one_sign": true, "all_give_one_effect_on_the_gap": true}, "bare_at_mid-gap_in_HSE06": [{"charge": "0", "net_spin_moment_mu_B": 1, "atoms": [{"atom": "Ge100", "bonds_angstrom": {"Si92": 2.366, "Si97": 2.428, "Ge93": 2.439}, "bond_angles_degrees": [100.7, 109.2, 119.4], "iao_charge": -0.04, "iao_charge_in_the_clean_stack": 0.01}], "largest_move_of_a_host_atom_angstrom": {"within 5 Å": 0.09, "beyond": 0.07}, "hirshfeld_spins": {"Ge100": 0.52}, "hyperfine_couplings_MHz": [{"atom": "Ge100", "isotope": "Ge-73", "isotropic": -144.2, "principal_values": [-197.7, -117.5, -117.4]}, {"atom": "Si83", "isotope": "Si-29", "isotropic": -34.2, "principal_values": [-39.3, -32.4, -31.0]}, {"atom": "Si97", "isotope": "Si-29", "isotropic": -18.9, "principal_values": [-26.8, -15.4, -14.4]}, {"atom": "Ge77", "isotope": "Ge-73", "isotropic": -14.3, "principal_values": [-18.1, -12.5, -12.2]}], "localised_orbitals": [{"eV": -0.28, "spin": "up", "filling": 1.0, "share_on_the_near_atoms": 0.72, "largest_shares": {"Ge100": 0.38, "Ge93": 0.06, "Si92": 0.06}}, {"eV": 1.0, "spin": "down", "filling": 0.0, "share_on_the_near_atoms": 0.65, "largest_shares": {"Ge100": 0.32, "Si92": 0.06, "Ge93": 0.05}}], "included_correction_for_periodic_images_eV": 0.0}], "passivated_in_HSE06": [{"charge": "0", "net_spin_moment_mu_B": 0, "atoms": [{"atom": "Cl213", "bonds_angstrom": {"Ge100": 2.192}, "iao_charge": -0.28}, {"atom": "Ge100", "bonds_angstrom": {"Cl213": 2.192, "Si92": 2.36, "Si97": 2.442, "Ge93": 2.466}, "bond_angles_degrees": [92.7, 97.0, 106.5, 109.9, 121.1, 125.9], "iao_charge": 0.2, "iao_charge_in_the_clean_stack": 0.01}], "new_bonds_angstrom": {"Ge100–Cl213": 2.19}, "largest_move_of_a_host_atom_angstrom": {"within 5 Å": 0.37, "beyond": 0.25}, "included_correction_for_periodic_images_eV": 0.0, "near_atoms_angstrom": {"Ge100": [0.15, 0.44, -0.99], "Cl213": [-0.15, -0.44, 0.99], "Si92": [-0.9, -1.37, -2.08], "Si97": [-1.52, 2.21, -0.8], "O195": [-1.73, 2.18, 0.85], "O183": [0.83, 2.71, 0.99], "Ge93": [2.27, 1.38, -1.84], "Si117": [-0.56, 2.76, 1.82], "O201": [3.01, -1.41, 0.72], "O156": [1.9, -0.15, 2.86], "Si99": [-2.65, -2.13, -0.65], "O182": [-2.51, -2.32, 0.98], "O165": [-0.29, 2.13, 3.26], "Si123": [3.25, -0.77, 2.2], "Si83": [-2.1, 0.02, -3.51], "Si124": [1.04, -0.93, 3.99], "O185": [0.64, -2.39, 3.45], "Ge82": [0.8, 2.81, -3.27], "O203": [-0.28, -0.16, 4.46]}}], "higher_forms_with_the_passivant": {"charge 0": {"r²SCAN": [{"eV_higher": 1.43, "net_spin_moment_mu_B": 0, "new_bonds_angstrom": {"Si90–O195": 1.65, "Si97–Si117": 2.38, "Ge100–Cl213": 2.23}, "broken_bonds_angstrom": {"Si90–Si97": 3.05, "Si117–O195": 2.96}}]}}, "run_times": ["r²SCAN relaxation in our DFT code, 10 runs (211 to 212 atoms): 49 to 339 s each on 16 vCPUs (AMD EPYC, Intel Xeon).", "search of the defect's forms with the learned potential PET-MAD, 3 runs (211 to 212 atoms): 132 to 245 s each on 16 vCPUs (AMD EPYC, Intel Xeon).", "r²SCAN single point with a search for lower states in our DFT code, 4 runs (211 to 212 atoms): 142 to 267 s each on 16 vCPUs (AMD EPYC, Intel Xeon).", "r²SCAN rough single points on the proposed forms in our DFT code, 4 runs (211 to 212 atoms): 31 to 103 s each on 16 vCPUs (AMD EPYC 9755, Intel Xeon, Intel Xeon 6975P-C).", "HSE06 relaxation in our DFT code (212 atoms): 384 s on 16 vCPUs (AMD EPYC).", "HSE06 single point with a search for lower states in our DFT code, 2 runs (212 atoms): 34 to 36 s each on one H100.", "HSE06 relaxation in our DFT code, 3 runs (211 atoms): 19 to 25 s each on one H200.", "HSE06 single point with a search for lower states in our DFT code, 3 runs (211 atoms): 31 to 44 s each on one H200.", "HISS single point with a search for lower states in our DFT code, 3 runs (211 atoms): 619 to 1,422 s each on 32 vCPUs (Intel Xeon).", "HISS single point with a search for lower states in our DFT code (212 atoms): 56 s on one H200.", "TASK single point with a search for lower states in our DFT code, 4 runs (211 to 212 atoms): 108 to 232 s each on 16 vCPUs (AMD EPYC, Intel Xeon).", "r²SCAN relaxation in our DFT code, 4 runs (212 atoms): 11 to 12 s each on one H100.", "relaxations with a learned potential, and not DFT, 2 runs (212 atoms): 5 to 9 s each on one shared H100.", "r²SCAN single point with a search for lower states in our DFT code (212 atoms): 12 s on one H100.", "HSE06 relaxation in our DFT code (212 atoms): 16 s on one H100.", "HISS single point with a search for lower states in our DFT code (212 atoms): 48 s on one H100."]}